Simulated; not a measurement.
{"formula": "HoAsS", "space_group": "Pnma", "property": "lattice thermal conductivity", "of": {"temperature_K": 600}, "method": {"name": "the phonons' Boltzmann equation with three-phonon, four-phonon and isotope scattering but none by electrons, and wave-like tunnelling between branches, on forces from r²SCAN", "program": "Our DFT code, phono3py 4.13 and FourPhonon 1.3, with our own scripts for the force constants", "known_error": "In our test of r²SCAN near 300 K on 44 crystals that are bonded in three dimensions, it lay typically 13% above single crystals' measured values and 50% above polycrystals', and one in ten was off by a factor of 2. None of those was a metal or a magnet, or held hydrogen."}, "notes": ["The crystal is taken as perfectly ordered, and any mixing of its elements on one kind of site, as in a solid solution, would usually lower the conductivity, and greatly if their masses differ widely.", "The conductivity is a mean over directions, for the perfect lattice as it is at 0 K, whether or not that survives to this temperature.", "The force constants were fitted to the forces in 118 randomly displaced supercells, without the long-range forces of Born charges, which need a gap.", "In r²SCAN the crystal has no gap, or one of under 0.1 eV. Heat that electrons carry, which is most of a good metal's, is left out, and so is their scattering of phonons. In our test, InAs, InSb and black phosphorus, whose calculated gaps are under 0.1 eV, came within 13% of their measured conductivities. Cu, TiC and θ-TaN came within 15% of the lattice's part in published calculations that have that scattering, but W was 4 times as high. Al was about 2 to 3.5 times as high as published even without it. TiN, HfN, TaC and NbC, which were checked for their high values, were 4 to 9 times as high as published lattice parts.", "The strongest bonds set the cubic forces' share, which says little of a loosely held atom.", "The carriers' medians are weighted by the heat that each mode carries, and that of the free path needn't be the product of the other two. These medians follow whichever modes still carry the heat, so more scattering can raise them.", "The carriers' speed along a direction is only its part that way, and the figures that name no direction are of the mean.", "Branches are counted from the lowest at each wavevector.", "The phonons' mesh has 765 wavevectors, and a listed mode's share of the heat is that of all its equivalent wavevectors together. The modes nearest Γ also stand for the longer waves that the mesh misses, so their shares, and those of the lowest frequencies, depend on the mesh. The four-phonon rates are sampled at random, so the lifetime and share of a mode that is scattered mostly that way can be far off.", "Tunnelling between branches is in the conductivity, and is left out of the shares of the heat and of the medians.", "The 4f levels of Ho, which scatter phonons and hold heat in a real crystal, are left out.", "The heat capacity and the diffusivity too are the vibrations' alone.", "The supercells' electrons are smeared by 0.2 eV, which weakens any anomaly that comes from the Fermi surface.", "Wavevectors q are in the reciprocal axes of the conventional cell.", "Our tests of these vibrations against measurement had no crystal with a partly filled 4f shell in the core.", "The remaining notes are on the crystal's structure and ground state.", "Ho is calculated as trivalent, with its 4f electrons held in the core, so their moment and levels are left out. Its PAW file is pslibrary's, regenerated with an added f projector that was set by agreement with VASP."], "caution": "Some of these results are doubtful; see the notes after them.", "structure": {"cell": {"a": 16.877, "b": 3.792, "c": 3.822}, "sites": [["Ho", "4c", 0.1456, 0.25, 0.2359], ["As", "4c", 0.0011, 0.25, 0.72], ["S", "4c", 0.3128, 0.25, 0.2382]], "relaxed_in": "r²SCAN", "starting_structure": "a calculated one from the Open Quantum Materials Database"}, "values": {"conductivity_W_per_m_K": 4.1, "conductivity_by_axis_W_per_m_K": {"a": 2.0, "b": 5.3, "c": 4.9}, "isotopically_pure_conductivity_W_per_m_K": 4.1, "conductivity_in_100_nm_grains_W_per_m_K": 3.4, "conductivity_by_axis_within_one_100_nm_grain_W_per_m_K": {"a": 1.5, "b": 4.5, "c": 4.1}, "frequency_below_which_heat_is_carried_in_100_nm_grains_cm-1": {"50%": 92, "90%": 187}, "percent_of_heat_by_the_lowest_three_branches_in_100_nm_grains": 27, "lattice_thermal_diffusivity_mm2_per_s": 2.0, "isochoric_heat_capacity_MJ_per_m3_K": 2.0, "heat_carriers": {"median_free_path_nm": 11, "median_speed_km_per_s": 2.2, "median_lifetime_ps": 5.2, "percent_of_heat_capacity_that_carries_half_the_heat": 4.7}, "heat_carriers_along_the_best_direction": {"median_speed_km_per_s": 1.7, "median_lifetime_ps": 4.9, "percent_of_heat_capacity_that_carries_half_the_heat": 3.6}, "heat_carriers_along_the_worst_direction": {"median_speed_km_per_s": 2.0, "median_lifetime_ps": 9.9, "percent_of_heat_capacity_that_carries_half_the_heat": 0.3}, "frequency_below_which_heat_is_carried_cm-1": {"50%": 84, "90%": 159}, "percent_of_heat_by_frequency_cm-1": {"0 to 25": 7, "25 to 50": 21, "50 to 75": 14, "75 to 100": 20, "100 to 125": 17, "125 to 150": 10, "150 to 175": 2, "175 to 200": 2, "200 to 225": 2, "225 to 250": 2, "over 250": 4}, "percent_of_heat_by_branch": {"1": 11, "2": 11, "3": 11, "4": 5, "5": 9, "6": 3, "7 to 36": 50}, "modes_that_carry_the_most_heat": [{"branch": 3, "at": "q = (1/3, 0, 0)", "equivalent_wavevectors": 2, "frequency_cm-1": 31, "speed_km_per_s": 4.5, "lifetime_ps": 36, "percent_of_heat": 2.0}, {"branch": 3, "at": "q = (0, 0, 1/15)", "equivalent_wavevectors": 2, "frequency_cm-1": 28, "speed_km_per_s": 4.7, "lifetime_ps": 37, "percent_of_heat": 1.8}, {"branch": 3, "at": "q = (0, 1/17, 0)", "equivalent_wavevectors": 2, "frequency_cm-1": 26, "speed_km_per_s": 4.9, "lifetime_ps": 35, "percent_of_heat": 1.5}, {"branch": 5, "at": "q = (1/3, 0, 1/15)", "equivalent_wavevectors": 4, "frequency_cm-1": 39, "speed_km_per_s": 4.3, "lifetime_ps": 19, "percent_of_heat": 1.4}, {"branch": 5, "at": "q = (1/3, 1/17, 0)", "equivalent_wavevectors": 4, "frequency_cm-1": 38, "speed_km_per_s": 4.2, "lifetime_ps": 18, "percent_of_heat": 1.3}, {"branch": 1, "at": "q = (1/3, 1/17, 1/15)", "equivalent_wavevectors": 8, "frequency_cm-1": 29, "speed_km_per_s": 2.7, "lifetime_ps": 20, "percent_of_heat": 1.1}, {"branch": 2, "at": "q = (1/3, 1/17, 0)", "equivalent_wavevectors": 4, "frequency_cm-1": 25, "speed_km_per_s": 2.9, "lifetime_ps": 30, "percent_of_heat": 1.0}, {"branch": 5, "at": "q = (1/3, 1/17, 1/15)", "equivalent_wavevectors": 8, "frequency_cm-1": 47, "speed_km_per_s": 4.4, "lifetime_ps": 7.6, "percent_of_heat": 1.0}], "heat_capacity_weighted_anharmonic_linewidth_percent_of_frequency": 1.7, "cubic_forces_at_classical_thermal_displacements_percent_of_harmonic": 23, "four_phonon_percent_of_heat_carrying_phonons_scattering": 16, "tunnelling_percent_of_conductivity": 4}, "ground_state": {"method": "r²SCAN", "program": "our DFT code", "energy_above_hull_meV_per_atom": 0, "magnetic_order_without_4f_moments": "none"}, "notes_on_the_results": {"notes": ["The conductivity would be 25% higher without four-phonon scattering, and 4% lower in the relaxation-time approximation.", "Our own correction for the longest sound waves, which phono3py's mesh samples poorly, gives 7% of the conductivity.", "The grains' walls are taken to scatter every phonon. The conductivity in grains includes 0.15 W/(m K) of tunnelling, which was calculated again with the walls' scattering added to the modes' widths. The values by axis within one grain include tunnelling.", "Tunnelling isn't calculated again for the mean values without four-phonon scattering and with one isotope of each element, but is held at 0.15 W/(m K).", "By the fitted force constants, the lowest optical mode at Γ is 44 cm⁻¹, moving the atoms mostly along b, with 83% of its kinetic energy on Ho and 14% on S; and the lowest mode of the waves that double the cell, at q = (1/2, 0, 0), is 24 cm⁻¹, moving the atoms mostly along b, with 63% of its kinetic energy on Ho, 26% on As and 11% on S. Under 40 cm⁻¹ the fit can be off by tens of cm⁻¹, and can hide a weak instability. A mode can be low because its atoms are heavy, so these shares needn't show which atom is held most loosely.", "A separate calculation of its harmonic spectrum, by frozen waves, found no imaginary mode at its own wavevectors.", "The remaining notes are on the crystal's structure and ground state.", "The ground state's bands, in r²SCAN, touch or overlap only slightly, and that functional can close a real gap."]}, "run_times": {"this_property": ["Drawing of randomly displaced supercells: 2 s on 4 vCPUs (AMD EPYC).", "Our DFT code, r²SCAN single point, 122 runs: from 23 s (36 atoms, 30 k-points) to 1.8 min (60 atoms, 36 k-points) on 16 vCPUs, summing to 2.0 h.", "phono3py and FourPhonon, phonon Boltzmann transport with three-phonon scattering and randomly sampled four-phonon processes, after a fit of force constants to given forces (12 atoms, 765 three-phonon q-points): 3.9 min on 16 vCPUs (AMD EPYC).", "Together these used 33 vCPU-hours."]}}